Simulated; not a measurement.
{"formula": "PbMnCl6", "space_group": "R-3m", "property": "band gap", "method": {"name": "HSE06, without phonons or spin–orbit coupling, but for the values that name the coupling", "program": "dft", "known_error": "In our tests on 44 magnetic insulators of 3d metals, HSE06 missed the measured gap, mostly an edge of absorption, by 0.7 eV on average, and was usually too wide."}, "notes": ["Whether the gap is direct is judged in the zone of the magnetic cell, which is 4 times as large as the crystal's primitive cell and folds its bands.", "That is with the moments along c, and is only an estimate, since a magnet's band edges may be other states in the two methods.", "The remaining notes are on the crystal's structure and ground state.", "r²SCAN+U+rVV10 can choose the wrong magnetic order, or give one to a crystal that really has none."], "caution": "The crystal's structure or ground state is in some doubt; see the notes after the results.", "values": {"band_gap_eV": 1.97, "gap_type": "direct", "least_direct_gap_eV": 1.97, "band_gap_with_spin_orbit_eV": 1.95, "sizes_of_the_largest_moments_within_atomic_spheres_μB": {"Mn": 3.16}}, "structure": {"cell": {"a": 9.792, "c": 7.367}, "sites": [["Pb", "3a", 0, 0, 0], ["Mn", "3b", 0, 0, 0.5], ["Cl", "18h", 0.1089, 0.8911, 0.6814]], "relaxed_in": "r²SCAN+U+rVV10 (U = 1.7 eV on Mn)", "starting_structure": "a calculated one, made by putting other elements into a structure from the Materials Project or the Crystallography Open Database and relaxing it with the learned potential PET-OMat"}, "ground_state": {"method": "r²SCAN+U+rVV10", "program": "dft", "energy_above_hull_meV_per_atom": 85, "band_gap_eV": 1.19, "band_gap_with_spin_orbit_eV": 1.17, "magnetic_order": "antiferromagnetic"}, "notes_on_the_results": {"notes": ["The gap with spin–orbit coupling is HSE06's, less the 0.02 eV that the coupling takes from the gap in r²SCAN+U+rVV10 on this structure.", "The remaining notes are on the crystal's structure and ground state.", "Another structure of this formula, one built by analogy with a form of BaMnCl₆, in space group C2/c, lies 70 meV per atom below the crystal."]}, "run_times": {"this_property": ["HSE06 single point with band energies (32 atoms, 16 k-points, bands at 3 k-points, spin-polarised): 2.1 min on 32 vCPUs (AMD EPYC)."]}}